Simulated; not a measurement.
{"material": "amorphous SiO₂/largely crystalline HfO₂ with an oxide layer of 75% Nb and 25% Be", "family": "dipole layers between amorphous silica and largely crystalline hafnia", "design": {"dopant": "Nb", "codopant": "Be", "share": 25}, "added_cations_1e14_per_cm2": {"Be": 1.81, "Nb": 5.44}, "method": "Learned potentials made this structure. NEP89 quenched the two films, and PET-MAD relaxed them, and then, with every mass set to 25 u, melted the middle of the stack at 5000 K, held it at 3200 K for 4.5 ps, cooled it to 1400 K in 9 ps and then to 100 K, and relaxed it. r²SCAN at 500 eV (PAW, Γ point, dipole correction) then relaxed it for up to 12 steps, towards 0.12 eV/Å. Atoms tagged 0 stayed where the potentials put them, and those tagged 2 moved as one body. The undoped stacks' and crystalline oxides' values were calculated beforehand in the DFT code, with the same PAW files. A threshold shift is the vacuum step of a blank, which is the same stack with a layer of HfO₂, less this stack's.", "check_against_measurements": "This method missed its check: for six elements, differences between mean shifts were 0.32 V off, where 0.25 was allowed and predicting no change gives 0.44. That supports a large change's direction, and not its size. The other quantities are unchecked. No measured shift was compared for Be. No measured shift was compared for Nb.", "limits": "There is no silicon channel, gate metal or fixed charge, and the layer was put at the interface by hand. The potentials have no explicit long-range electrostatics. PET-MAD's energies favour large dipoles more than r²SCAN's do, so it probably exaggerates differences between layers. The slab's free faces can set its gap. The melt's height is fixed by an assumed volume for each oxide, which the added thickness mostly repeats.", "note": "This is one small glass. Its step scatters from glass to glass by 0.6 to 1.2 V, depending on the layer, so only the mean of many is a prediction. A state's shares are as the DFT code divides it among the atoms, and another division would give other shares.", "zero_of_the_shifts": "The blank only adds HfO₂ to HfO₂, which should shift nothing, yet its vacuum step lies 0.26 ± 0.05 V from that of the stack with no layer, for an unknown cause. So the zero of these shifts is unsure by about that much, and those from the blank were mostly more negative than the measured ones. This layer's mean shift is negative from the blank and positive from the stack with no layer, so the calculation doesn't show which way it moves a threshold.", "threshold_shift_of_all_cells_V": {"mean": -0.161, "standard_error": 0.064, "cells": 128, "mean_from_the_stack_with_no_layer": 0.104}, "r2SCAN": {"vacuum_step_hafnia_less_silica_eV": -0.975, "slab_gap_eV": 3.253, "highest_filled_state_shares": {"Si": 0.0, "O": 0.95, "Hf": 0.05, "Nb": 0.0, "Be": 0.0}, "lowest_empty_state_shares": {"Si": 0.01, "O": 0.32, "Hf": 0.02, "Nb": 0.66, "Be": 0.0}, "threshold_shift_V": -0.43, "largest_force_left_eV_per_angstrom": 0.087, "dopants": {"Be": {"effective_coordination_number": 3.35, "oxygen_bond_angstrom": 1.596, "share_of_its_oxygens_on_Si": 0.43, "share_of_its_oxygens_on_Hf": 0.57}, "Nb": {"effective_coordination_number": 4.25, "oxygen_bond_angstrom": 1.883, "share_of_its_oxygens_on_Si": 0.44, "share_of_its_oxygens_on_Hf": 0.44}}, "Si_O_Si_bridges": 41, "oxygens_on_one_Si": 14, "O_O_bonds": 0}, "structure_from_the_learned_potentials": {"cell_angstrom": [10.5, 10.5, 29.0], "elements": "Si O Si O O Si Si O Si O O O O Si O Si O O O O Si O Si O O Si Si Si O O O O Si O O Si O O O Si O O O Si O Si O O O O O O O Si Si O O O O O O O Si Si Si O Si O O Si O O O Hf O O O Hf Hf O Hf O O O O O O O O O O Hf O O O Hf O O O Hf O O O O O Hf O O O Hf O Hf O Hf Hf O Hf O O O O O Hf Hf O Hf Hf O O O Hf O Hf Hf O O Hf O O O Hf O Hf Hf O O Nb O Be O O O O O Nb Nb O O O O O O Be Nb O Nb O O Nb", "tags": "0000110001101111111110100001111010101101010011010100110011100000000011001221112122121221222111111121221122212212212212111222111122122112212221111111111111111111111111111", "positions_angstrom": [[4.75, 7.036, 8.558], [2.42, 5.132, 5.812], [0.911, 1.338, 6.076], [9.968, 1.146, 5.308], [5.049, 1.523, 14.288], [7.452, 5.753, 9.242], [4.015, 5.354, 6.189], [6.361, 6.863, 8.768], [9.177, 10.267, 5.74], [10.167, 8.434, 9.519], [3.007, 0.769, 16.35], [8.077, 5.046, 7.91], [0.487, 2.071, 12.201], [3.581, 0.87, 10.588], [6.91, 4.615, 10.282], [9.114, 8.021, 10.635], [2.824, 4.798, 10.277], [3.633, 9.522, 18.391], [4.418, 0.916, 9.212], [2.184, 8.556, 9.454], [1.518, 4.626, 9.328], [4.184, 5.686, 7.798], [3.165, 8.356, 10.724], [8.884, 2.545, 8.022], [4.571, 6.675, 5.401], [6.017, 2.934, 6.164], [1.333, 4.062, 6.405], [5.521, 1.612, 12.738], [9.393, 5.054, 15.55], [3.446, 5.995, 18.007], [9.996, 1.097, 9.878], [9.097, 10.41, 7.38], [10.243, 1.497, 13.504], [2.568, 8.235, 5.42], [2.091, 1.397, 10.277], [8.727, 3.839, 7.049], [9.718, 8.048, 12.16], [7.009, 0.973, 9.648], [7.56, 3.459, 5.96], [2.658, 7.711, 14.964], [10.188, 4.301, 6.412], [6.332, 3.027, 12.491], [1.618, 2.688, 5.57], [0.97, 7.788, 8.773], [0.986, 6.161, 9.036], [8.752, 9.28, 12.692], [4.386, 8.223, 7.497], [6.481, 0.43, 12.246], [6.209, 0.022, 7.416], [8.054, 9.296, 11.11], [0.701, 8.116, 7.238], [10.209, 9.089, 5.22], [0.512, 3.6, 10.1], [0.646, 2.038, 10.599], [6.171, 10.5, 5.786], [0.667, 1.459, 7.676], [8.464, 6.639, 10.166], [1.432, 6.651, 14.714], [4.295, 7.362, 10.068], [5.818, 1.536, 5.325], [7.659, 10.104, 5.21], [1.819, 3.884, 7.927], [4.148, 8.184, 5.874], [5.887, 1.155, 8.526], [1.2, 8.951, 5.934], [4.926, 4.071, 5.772], [9.696, 1.158, 8.266], [5.078, 9.391, 5.285], [9.248, 2.66, 14.048], [6.6, 4.497, 11.878], [1.77, 10.483, 5.946], [5.759, 2.565, 7.735], [6.578, 7.615, 20.15], [4.263, 2.504, 23.365], [0.263, 9.507, 21.777], [8.579, 2.71, 18.515], [6.655, 0.837, 20.122], [5.173, 9.518, 19.723], [6.929, 7.754, 22.262], [6.533, 9.455, 18.312], [4.265, 6.002, 23.364], [3.12, 0.754, 23.787], [1.245, 2.476, 18.348], [5.562, 7.752, 23.735], [1.342, 7.847, 20.022], [0.265, 6.006, 21.777], [5.513, 9.506, 21.779], [2.391, 8.222, 16.483], [0.31, 4.254, 23.732], [8.039, 2.504, 21.974], [8.041, 6.004, 21.972], [5.162, 5.961, 19.679], [3.805, 2.546, 17.994], [6.66, 4.227, 19.959], [9.368, 4.231, 20.28], [7.798, 7.691, 18.505], [6.882, 3.072, 15.477], [4.119, 0.874, 19.949], [8.369, 4.254, 23.785], [5.048, 2.26, 16.125], [5.51, 2.505, 21.778], [3.121, 7.755, 23.786], [1.138, 10.0, 17.808], [4.543, 4.216, 16.106], [0.26, 2.503, 21.774], [9.514, 2.503, 23.362], [3.118, 4.254, 23.79], [8.528, 5.741, 18.593], [5.56, 4.253, 23.734], [9.517, 9.503, 23.365], [1.38, 0.614, 20.152], [9.514, 6.003, 23.362], [0.313, 0.755, 23.734], [2.57, 4.132, 18.39], [1.678, 4.254, 22.261], [2.791, 9.505, 21.975], [10.468, 9.535, 19.574], [5.513, 6.003, 21.777], [2.416, 9.174, 14.288], [9.315, 7.825, 19.928], [7.928, 0.419, 16.253], [8.371, 0.756, 23.789], [4.265, 9.504, 23.364], [6.928, 0.754, 22.264], [4.207, 1.763, 11.772], [10.23, 5.993, 19.749], [7.816, 0.724, 18.331], [4.113, 6.996, 14.931], [2.788, 2.505, 21.976], [2.792, 6.003, 21.975], [5.327, 2.487, 19.617], [5.561, 0.756, 23.736], [1.677, 0.753, 22.26], [2.617, 7.788, 18.484], [5.987, 6.4, 17.819], [8.04, 9.504, 21.981], [1.68, 7.754, 22.261], [9.327, 0.677, 19.811], [8.371, 7.751, 23.788], [0.312, 7.755, 23.733], [6.927, 4.254, 22.261], [0.629, 6.49, 17.837], [10.26, 2.49, 19.712], [2.626, 0.851, 18.521], [4.107, 4.216, 19.819], [1.622, 4.364, 16.471], [8.062, 4.072, 14.544], [2.695, 7.407, 11.96], [7.12, 0.171, 10.906], [7.859, 7.692, 16.455], [6.109, 1.817, 17.782], [9.037, 9.402, 18.009], [9.462, 0.183, 12.97], [2.677, 4.67, 13.164], [0.547, 5.729, 16.109], [8.557, 9.244, 15.798], [1.381, 4.538, 19.956], [5.291, 5.423, 12.14], [0.746, 1.022, 14.698], [7.914, 8.891, 13.984], [10.389, 9.1, 15.564], [6.683, 5.615, 15.113], [8.14, 4.224, 19.213], [5.252, 5.921, 16.102], [4.089, 7.658, 19.923], [1.601, 10.162, 15.759], [7.856, 4.929, 12.831], [3.602, 9.825, 11.154], [3.409, 5.57, 11.916]]}, "structure_after_r2SCAN": {"cell_angstrom": [10.5, 10.5, 29.0], "elements": "Si O Si O O Si Si O Si O O O O Si O Si O O O O Si O Si O O Si Si Si O O O O Si O O Si O O O Si O O O Si O Si O O O O O O O Si Si O O O O O O O Si Si Si O Si O O Si O O O Hf O O O Hf Hf O Hf O O O O O O O O O O Hf O O O Hf O O O Hf O O O O O Hf O O O Hf O Hf O Hf Hf O Hf O O O O O Hf Hf O Hf Hf O O O Hf O Hf Hf O O Hf O O O Hf O Hf Hf O O Nb O Be O O O O O Nb Nb O O O O O O Be Nb O Nb O O Nb", "tags": "0000110001101111111110100001111010101101010011010100110011100000000011001221112122121221222111111121221122212212212212111222111122122112212221111111111111111111111111111", "positions_angstrom": [[4.75, 7.036, 8.558], [2.42, 5.132, 5.812], [0.911, 1.338, 6.076], [9.968, 1.146, 5.308], [4.975, 1.554, 14.195], [7.446, 5.747, 9.23], [4.015, 5.354, 6.189], [6.361, 6.863, 8.768], [9.177, 10.267, 5.74], [10.162, 8.43, 9.507], [2.938, 0.884, 16.205], [8.077, 5.046, 7.91], [0.487, 2.122, 12.161], [3.56, 0.876, 10.54], [6.885, 4.593, 10.232], [9.095, 8.017, 10.608], [2.817, 4.796, 10.275], [3.526, 9.665, 18.228], [4.411, 0.878, 9.172], [2.182, 8.562, 9.442], [1.516, 4.633, 9.322], [4.184, 5.686, 7.798], [3.156, 8.368, 10.718], [8.884, 2.545, 8.022], [4.571, 6.675, 5.401], [6.017, 2.934, 6.164], [1.333, 4.062, 6.405], [5.492, 1.611, 12.666], [9.348, 5.06, 15.45], [3.324, 6.129, 17.907], [9.987, 1.101, 9.873], [9.097, 10.41, 7.38], [10.183, 1.542, 13.421], [2.568, 8.235, 5.42], [2.076, 1.414, 10.221], [8.727, 3.839, 7.049], [9.686, 8.071, 12.134], [7.01, 0.996, 9.641], [7.56, 3.459, 5.96], [2.6, 7.805, 14.768], [10.188, 4.301, 6.412], [6.363, 2.991, 12.419], [1.618, 2.688, 5.57], [0.97, 7.788, 8.773], [0.991, 6.166, 9.031], [8.716, 9.318, 12.622], [4.386, 8.223, 7.497], [6.404, 0.389, 12.188], [6.209, 0.022, 7.416], [8.024, 9.29, 11.036], [0.701, 8.116, 7.238], [10.209, 9.089, 5.22], [0.487, 3.618, 10.066], [0.638, 2.06, 10.564], [6.171, 10.5, 5.786], [0.667, 1.459, 7.676], [8.462, 6.625, 10.152], [1.355, 6.76, 14.544], [4.29, 7.377, 10.063], [5.818, 1.536, 5.325], [7.659, 10.104, 5.21], [1.819, 3.884, 7.927], [4.148, 8.184, 5.874], [5.887, 1.155, 8.526], [1.2, 8.951, 5.934], [4.926, 4.071, 5.772], [9.696, 1.158, 8.266], [5.078, 9.391, 5.285], [9.145, 2.664, 13.948], [6.581, 4.473, 11.824], [1.77, 10.483, 5.946], [5.759, 2.565, 7.735], [6.417, 7.763, 19.98], [4.082, 2.645, 23.198], [0.082, 9.649, 21.61], [8.43, 2.855, 18.342], [6.499, 0.966, 19.956], [5.05, 9.66, 19.554], [6.748, 7.895, 22.096], [6.413, 9.595, 18.138], [4.084, 6.144, 23.197], [2.939, 0.896, 23.62], [1.104, 2.611, 18.187], [5.381, 7.894, 23.568], [1.197, 7.993, 19.862], [0.084, 6.147, 21.61], [5.332, 9.648, 21.612], [2.361, 8.31, 16.299], [0.129, 4.395, 23.565], [7.858, 2.645, 21.807], [7.86, 6.146, 21.805], [4.987, 6.102, 19.513], [3.658, 2.693, 17.853], [6.505, 4.366, 19.774], [9.2, 4.365, 20.126], [7.656, 7.815, 18.347], [6.767, 3.153, 15.367], [3.964, 1.016, 19.8], [8.188, 4.396, 23.618], [4.894, 2.359, 15.999], [5.329, 2.647, 21.611], [2.94, 7.896, 23.619], [1.059, 10.056, 17.651], [4.489, 4.347, 15.994], [0.079, 2.644, 21.607], [9.334, 2.644, 23.195], [2.938, 4.396, 23.623], [8.39, 5.869, 18.418], [5.38, 4.394, 23.567], [9.336, 9.644, 23.198], [1.22, 0.748, 19.978], [9.333, 6.144, 23.195], [0.132, 0.896, 23.567], [2.425, 4.273, 18.258], [1.497, 4.396, 22.094], [2.61, 9.646, 21.808], [10.324, 9.659, 19.416], [5.332, 6.145, 21.61], [2.36, 9.283, 14.122], [9.166, 7.952, 19.773], [7.871, 0.56, 16.098], [8.19, 0.897, 23.622], [4.084, 9.646, 23.197], [6.747, 0.896, 22.097], [4.198, 1.808, 11.683], [10.074, 6.122, 19.585], [7.686, 0.859, 18.159], [4.046, 7.072, 14.708], [2.607, 2.646, 21.809], [2.611, 6.144, 21.808], [5.174, 2.628, 19.463], [5.38, 0.897, 23.569], [1.496, 0.895, 22.093], [2.491, 7.936, 18.336], [5.853, 6.544, 17.666], [7.859, 9.646, 21.814], [1.499, 7.896, 22.094], [9.182, 0.812, 19.633], [8.19, 7.893, 23.622], [0.131, 7.897, 23.566], [6.746, 4.396, 22.094], [0.533, 6.608, 17.682], [10.103, 2.636, 19.543], [2.495, 0.986, 18.378], [3.944, 4.343, 19.694], [1.586, 4.516, 16.302], [7.999, 4.099, 14.458], [2.662, 7.414, 11.942], [7.082, 0.153, 10.87], [7.734, 7.817, 16.304], [5.957, 1.919, 17.63], [8.927, 9.517, 17.843], [9.429, 0.227, 12.847], [2.642, 4.672, 13.148], [0.47, 5.849, 15.95], [8.494, 9.366, 15.69], [1.211, 4.664, 19.807], [5.258, 5.37, 12.107], [0.674, 1.105, 14.625], [7.836, 8.968, 13.886], [10.32, 9.187, 15.418], [6.644, 5.683, 14.993], [7.992, 4.362, 19.046], [5.194, 6.042, 15.93], [3.935, 7.808, 19.775], [1.553, 10.229, 15.628], [7.833, 4.957, 12.743], [3.573, 9.844, 11.139], [3.384, 5.576, 11.913]]}, "run_times": ["melt and quench of 2 cells with the learned potential PET-MAD, 64 runs (169 atoms): 3,645 to 6,798 s each on 4 vCPUs (AMD EPYC).", "r²SCAN relaxation, 128 runs (169 atoms): 113 to 1,267 s each on 16 vCPUs (AMD EPYC, Intel Xeon).", "HSE06 single point, 4 runs (169 atoms): 490 to 841 s each on 16 vCPUs (AMD EPYC, Intel Xeon)."]}